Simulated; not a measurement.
{"formula": "Fr2NaMo3F12", "space_group": "R-3m", "property": "Bader charges", "method": {"name": "r²SCAN+U (U = 2.7 eV on Mo), with Bader's analysis of the density", "program": "our DFT code", "known_error": "In our tests on over 100 crystals, our DFT code's and VASP's mean charges of an element differed by 0.01 e in the median, and by about 0.3 e at most, in perchlorates, where our DFT code's match a calculation with all the electrons."}, "notes": ["A Bader charge is not an oxidation state: in a salt it's usually smaller, and in an alloy it also counts how the atoms share the space.", "Our own script averages the atoms' charges, and gives any maximum of the density on a bond between two like atoms of a non-metal or metalloid to those atoms.", "The values leave out spin–orbit coupling.", "The remaining notes are on the crystal's structure and ground state.", "Nearly all the compounds of Fr from which the hull is built are copies of like elements' compounds, so a missing competing phase is likelier than usual.", "The gap in r²SCAN+U may be too narrow, but a U on Mo or W can also open a gap in a crystal that is really a metal.", "r²SCAN+U can choose the wrong magnetic order, or give one to a crystal that really has none."], "caution": "The crystal's structure or ground state is in some doubt; see the notes after the results.", "values": {"mean_charges_e": {"Fr": 0.96, "Na": 0.91, "Mo": 2.18, "F": -0.78}, "mean_basin_volumes_Å3": {"Fr": 45.1, "Na": 8.0, "Mo": 13.0, "F": 16.3}}, "structure": {"cell": {"a": 7.737, "c": 19.25}, "sites": [["Fr", "6c", 0, 0, 0.369], ["Na", "3a", 0, 0, 0], ["Mo", "9d", 0.5, 0, 0.5], ["F", "18h", 0.1337, 0.8663, 0.1844], ["F", "18h", 0.1442, 0.8558, 0.9373]], "relaxed_in": "r²SCAN+U (U = 2.7 eV on Mo)", "starting_structure": "a guess, made by putting other elements into another crystal's structure, with its cell estimated from like compounds, by learned potentials and a fit to DFT's volumes"}, "ground_state": {"method": "r²SCAN+U", "program": "our DFT code", "energy_above_hull_meV_per_atom": 2, "magnetic_order": "ferromagnetic", "kind_of_order_is_decided_in_this_method": false}, "notes_on_the_results": {"notes": ["The remaining notes are on the crystal's structure and ground state.", "The magnetic order is undecided, since the lowest states are too close to rank with confidence."]}, "run_times": {"this_property": ["Our DFT code, r²SCAN+U single point with Bader charges (18 atoms, 128 k-points, spin-polarised): 12 s on 16 vCPUs (AMD EPYC)."]}}